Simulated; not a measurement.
{"formula": "ZrN", "space_group": "Fm-3m", "property": "relaxed structure and ground state", "method": {"name": "PBE", "program": "VASP 6.6.1", "in_general": "The crystal is relaxed with density functional theory in VASP, a plane-wave PAW code, using PBE, a GGA functional, with spin. DFT starts from a learned potential's guess (PET-MAD or PET-OMat) where that lies near the starting structure, and from the starting structure too where the guess goes far. A few collinear magnetic orders are tried wherever a moment survives, and the relaxation keeps the starting symmetry unless such an order lowers it. All this is at 0 K, for perfectly ordered crystals, without zero-point energy, spin–orbit coupling, a Hubbard U or long-range dispersion forces. VASP gives the energies, forces and stresses, and our own optimiser moves the atoms and the cell, with the stress corrected for the finite cutoff."}, "values": {"volume_Å3_per_atom": 12.13, "density_g_per_cm3": 7.2, "formation_energy_eV_per_atom": -1.738, "band_gap_eV": 0.0, "magnetic_order": "none"}, "structure": {"cell": {"a": 4.595}, "sites": [["Zr", "4a", 0, 0, 0], ["N", "4b", 0.5, 0.5, 0.5]], "relaxed_in": "PBE", "starting_structure": "a measured one from the Crystallography Open Database", "before_relaxation": {"space_group": "Fm-3m", "cell": {"a": 4.578}, "sites": [["Zr", "4a", 0, 0, 0], ["N", "4b", 0.5, 0.5, 0.5]]}}, "measured": ["Measured at an unlisted temperature: a = 4.578 Å (Monatshefte für Chemie 106, 1137, 1975; COD 1538058). The relaxed volume is 1.1% larger."], "notes_on_the_results": {"notes": ["Relaxed ZrN: space group Fm-3m, 2 atoms in the primitive cell, 12.13 Å³ per atom, 7.20 g/cm³", "Neighbours: Zr has 6 N at 2.30 Å and 12 Zr at 3.25 Å [ZrN₆ octahedron]. N has 6 Zr at 2.30 Å.", "Formation energy: −1.738 eV per atom, from hcp Zr (space group P6_3/mmc) and N₂ molecules.", "Magnetism: no moments. No lower state came from starting with parallel spins.", "Band gap (PBE): none, so it is a metal. The density of states at the Fermi level, averaged over about 0.1 eV, is 0.34 per eV per atom."]}, "run_times": {"this_calculation": ["VASP, PBE single point, 3 runs (2 atoms, light settings): from 7 s (12×12×12 k-mesh) to 13 s (12×12×12 k-mesh, spin-polarised) on 16 vCPUs, summing to 30 s.", "The learned potential PET-OMat, finite-difference Hessian to precondition DFT's relaxation, 2 runs (2 atoms): 9 to 10 s each on 4 vCPUs (Intel Xeon).", "VASP, PBE relaxation, 2 runs (2 atoms, 2 steps): 12 s (12×12×12 k-mesh) and 15 s (16×16×16 k-mesh) on 16 vCPUs (Intel Xeon).", "VASP, PBE single point with band energies (2 atoms, 12×12×12 k-mesh, bands at 145 k-points): 11 s on 16 vCPUs (Intel Xeon).", "Together these used 19 vCPU-minutes."]}}